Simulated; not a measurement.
{"formula": "RbK2CoH6", "space_group": "Fm-3m", "property": "refractive index and optical absorption", "method": {"name": "r²SCAN by independent particles, moved to HSE06's gap, without excitons, local fields, phonons or spin–orbit coupling", "program": "dft"}, "notes": ["The onsets share the error of HSE06's gap. In our tests on eight compounds of Cr, Fe, Co or Ni without moments, HSE06's gap was always wider than the measured one, by 0.5 to 2.3 eV, about as much as it lay above plain r²SCAN's.", "The remaining notes are on the crystal's structure and ground state.", "The gap in r²SCAN is typically 20 to 30% too narrow, by our tests."], "caution": "Some of these results are doubtful; see the notes after them.", "values": {"refractive_index_at_long_wavelengths": 1.71, "electronic_permittivity": 2.93, "refractive_index_at_589_nm": 1.74, "abbe_number": 33, "onset_of_direct_absorption_at_1_per_μm_eV": 5.29, "onset_above_band_gap_eV": 0.71, "onset_of_direct_absorption_at_10_per_μm_eV": 6.38, "direct_absorption_at_589_nm_per_μm": 0, "efficiency_of_an_ideal_solar_cell_0.5_μm_thick_by_direct_absorption_percent": 0.0}, "structure": {"cell": {"a": 8.302}, "sites": [["Rb", "4a", 0, 0, 0], ["K", "8c", 0.25, 0.25, 0.25], ["Co", "4b", 0.5, 0.5, 0.5], ["H", "24e", 0.3137, 0, 0]], "relaxed_in": "r²SCAN", "starting_structure": "a calculated one from the Alexandria database"}, "ground_state": {"method": "r²SCAN", "program": "dft", "energy_above_hull_meV_per_atom": 18, "magnetic_order": "none"}, "notes_on_the_results": {"notes": ["The shift to HSE06's gap, of 1.93 eV, is probably set by d or f levels. It would then be false for the other transitions, and this spectrum far from the real one.", "Every transition is moved up by 1.93 eV, which makes the least direct gap 4.58 eV, as in HSE06. That is also its band gap.", "The transition across r²SCAN's least direct gap, at X, is forbidden or nearly so: its Kane energy 2|p|²/m is under 0.01 eV. The first transition at that point whose mean Kane energy is 1 eV or more lies 1.74 eV higher.", "Direct absorption that is under 1 per μm, but can still matter in a thick piece, begins at the least direct gap of 4.58 eV.", "Up to 12 eV, the mean ε₂, smoothed by 0.1 eV, has peaks of 8.9 at 7.1 eV and 2.1 at 10.6 eV.", "If this gap lies between the filled and the empty d levels of Co, HSE06 may overstate it, since in pyrite it sets such levels over 1 eV farther apart than GW does (Zhang and Jiang, 2021, Front. Chem. 9, 747972). The onsets would then be too high, and the index too low."], "on_the_method": {"known_error": "In our test on pyrite, in which so large a shift was set by d levels, this method put the edge of absorption over 1 eV too high."}}, "run_times": {"this_property": ["HSE06 single point with band energies (10 atoms, 4×4×4 k-mesh, bands at 1 k-point): 8 s on 16 vCPUs (Intel Xeon).", "r²SCAN single point with independent-particle optics (10 atoms, 5×5×5 k-mesh, 61 bands, k·p interpolation between the k-points): 29 s on 4 vCPUs (Intel Xeon).", "r²SCAN single point with independent-particle optics (10 atoms, 5×5×5 k-mesh, 1 k-point for the optics, 22 empty bands): 12 s on 4 vCPUs (Intel Xeon).", "Together these used 4.9 vCPU-minutes."]}}